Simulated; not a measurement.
{"formula": "BaSn(SO4)2", "space_group": "P-3", "property": "band gap under pressure", "method": {"name": "r²SCAN, from cells of slightly less and more volume with the shape and atoms relaxed, at 0 K", "program": "dft", "known_error": "In our tests of r²SCAN on nine mostly stiff crystals without moments, the gap's dE/d ln V was on average 1.0 eV from the measured one and its dE/dP 7 meV per GPa, though a soft crystal's error per GPa can be many times that."}, "notes": ["The slopes leave out spin–orbit coupling, which can change them.", "The remaining notes are on the crystal's structure and ground state.", "The gap in r²SCAN is typically 20 to 30% too narrow, by our tests."], "caution": "Some of these results are doubtful; see the notes after them.", "values": {"gap_slope_with_pressure_meV_per_GPa": 27.2, "gap_slope_with_log_volume_eV": -0.66, "least_direct_gap_slope_with_log_volume_eV": -0.04, "hydrostatic_bulk_modulus_GPa": 24.4}, "structure": {"cell": {"a": 5.154, "c": 8.264}, "sites": [["Ba", "1a", 0, 0, 0], ["Sn", "1b", 0, 0, 0.5], ["S", "2d", "1/3", "2/3", 0.2274], ["O", "2d", "1/3", "2/3", 0.0482], ["O", "6g", 0.0926, 0.3704, 0.2849]], "relaxed_in": "r²SCAN", "starting_structure": "a calculated one from the Alexandria database"}, "ground_state": {"method": "r²SCAN", "program": "dft", "energy_above_hull_meV_per_atom": 91, "band_gap_eV": 4.22, "band_gap_with_spin_orbit_eV": 4.16, "magnetic_order": "none"}, "notes_on_the_results": {"notes": ["With 2% less and more volume (steps of 0.02 in ln V), and the shape and atoms relaxed, the pressure changes by +0.52 and −0.46 GPa, which is a bulk modulus of 24.4 GPa. Each 1% of volume changes a by 0.48% and c by 0.04%.", "The r²SCAN gap changes by +12 meV when squeezed and by −15 meV when stretched, so dE/d ln V is −0.66 eV and dE/dP is 27.2 meV per GPa.", "The least direct gap changes by 0 meV when squeezed and by −2 meV when stretched, so its dE/d ln V is −0.04 eV and its dE/dP is 1.7 meV per GPa. The two sides differ, so that slope is rough.", "A slope of under 1 eV in the volume is within the method's error, so even its sign is unsure."]}, "run_times": {"this_property": ["r²SCAN relaxation in a fixed cell, 7 runs (12 atoms, 245 k-points): from 8 s (1 step) to 14 s (5 steps) on 16 vCPUs (AMD EPYC), summing to 75 s.", "r²SCAN single point with band energies, 3 runs (12 atoms, 48 k-points, bands at 52 k-points): 12 to 14 s each on 4 vCPUs (AMD EPYC), summing to 39 s.", "Together these used 23 vCPU-minutes."]}}